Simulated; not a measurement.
{"formula": "RhPt2Au", "space_group": "P4/mmm", "property": "magnetic ground state among collinear orders", "method": {"name": "r²SCAN", "program": "dft", "known_error": "On metals with no moment on V to Ni or in an f shell in our tests, it told rightly whether a magnet has a net moment or is an antiferromagnet in 4 of 7, gave moments to 7 of 18 that have no magnetic order, and made weak magnets' moments several times too large. Its competing phases and elements may have used any of our builds. Put on one zero, their energies agreed within 0.13 meV per atom in nine of ten, but about one magnetic run in fifty ended in another state."}, "notes": ["The moments are spins alone, and a site's is that within a sphere whose radius is about 0.4 of its atom's shortest bond.", "The values with spin–orbit coupling rest on a further run, with no atom moved and the spins started along c. All the others leave it out.", "The magnetic orders were compared without spin–orbit coupling, which is strong on Rh, and can change which is lowest.", "r²SCAN can give a metal moments that are too large, or that the real one lacks, and can choose the wrong order."], "caution": "Some of these results are doubtful; see the notes after them.", "structure": {"cell": {"a": 2.787, "c": 8.013}, "sites": [["Rh", "1a", 0, 0, 0], ["Pt", "2h", 0.5, 0.5, 0.2354], ["Au", "1b", 0, 0, 0.5]], "relaxed_in": "r²SCAN", "starting_structure": "a calculated one from the Alexandria database"}, "values": {"magnetic_order": "ferromagnetic", "kind_of_order_is_decided_in_this_method": true, "net_moment_μB_per_formula_unit": 1.93, "magnetisation_T": 0.36, "site_moments_μB": {"Rh": 1.21, "Pt": 0.38}, "spin_polarisation_at_fermi_level_percent": -11, "with_spin_orbit": {"sizes_of_spin_moments_μB": {"Rh": 1.02, "Pt": 0.32}, "net_spin_moment_μB_per_formula_unit": 1.61}, "without_it_on_the_same_k_points": {"sizes_of_spin_moments_μB": {"Rh": 1.19, "Pt": 0.37}, "net_spin_moment_μB_per_formula_unit": 1.9}, "list_of_orders": [{"order": "parallel spins", "energy_meV_per_magnetic_atom": 0}, {"order": "spins opposed in none of the Rh–Rh pairs at 2.79 Å and half at 8.02 Å", "energy_meV_per_magnetic_atom": 8.5}, {"order": "spins opposed in none of the Rh–Rh pairs at 2.79 Å and all at 8.02 Å", "energy_meV_per_magnetic_atom": 18.2}, {"order": "spins opposed in 1/4 of the Rh–Rh pairs at 2.79 Å and none at 8.02 Å (0.8 μB on Rh)", "energy_meV_per_magnetic_atom": 64}]}, "ground_state": {"method": "r²SCAN", "program": "dft", "energy_above_hull_meV_per_atom": 35}, "notes_on_the_results": {"notes": ["By their coarse meshes of k-points, the list's energies can be several meV off.", "The polarisation is averaged over about 0.1 eV, and is negative since it favours the minority spin.", "This is the lowest state found from 12 collinear starts. The list's distances and energies, per Rh, are from rougher runs with fewer k-points, on the structure relaxed from parallel spins. With the full k-points, and relaxed only where that promised a gain, the best other state of short period (spins opposed in none of the pairs at 2.79 Å and all at 8.02 Å) lies 19.8 meV per Rh higher. An order that turns over less often, as with two layers up and two down, or unevenly, as with one spin in four, lies closer to parallel spins, at +8.6 meV per Rh with the full k-points, but isn't counted as the best other state. The list leaves out the state without moments, which lies at +96."]}}